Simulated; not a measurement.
{"material": "amorphous Nb₂O₅", "defect": "Sb in place of Nb", "method": "These results are calculated by density functional theory, in the hybrid HSE06 unless a key names another functional. The film is modelled by 6 periodic cells, with no surface, which were chosen from 8 for a low energy and a wide gap. First the learned potential PET-MAD-S 1.6 quenched them from the melt at about 60 K/ps, with springs to keep hot anions from pairing. r²SCAN then aged each by keeping whichever of over 100 local disturbances lowered it, and r²SCAN+rVV10 relaxed it to zero stress. Plain r²SCAN then relaxed its atoms once more. Each site is a random Nb atom of a cell. The film only relaxes about the defect, and isn't melted or annealed with it, so an impurity that was there during growth may be bonded otherwise. Our plane-wave PAW DFT code relaxed each charge at fixed volume and spin, first in r²SCAN (500 eV) from distorted starts and from the neighbouring charges' structures, and then in HSE06 (450 eV) from the best of those, at Γ. Spin–orbit coupling and zero-point motion are left out. Charged cells have Kumagai and Oba's correction, and vertical levels that of Gake et al., both in our own code, with the film's dielectric constants from perturbation theory in r²SCAN, at Γ in one to three of its cells.", "known_error": "In our tests, mostly on vacancies, H and main-group guests in oxides and nitrides, a site's thermodynamic level in HSE06 moved by 0.05 eV in VASP at the same structures (root mean square), by 0.2 in a cell four times as large, and by 0.2 with 60% more starts, which moved a mean of six sites by 0.1. Most hardly moved, and a few by 1 eV or more. Those starts moved HSE06's vertical levels by 0.4 eV, and formation energies in both HSE06 and r²SCAN by 0.2, apart from two sites in Si₃N₄. Where we compared them, HSE06's gaps of such cells lay from about 1.5 eV under measured ones (SiO₂ and AlN) to about 1 over (Nb₂O₅), so whether a level near an edge is in a real film's gap isn't settled.", "check_against_measurements": "In HSE06, eleven vertical levels in amorphous oxides were 0.9 eV from measured absorption, photoemission and detrapping energies (root mean square), which misses our bar of 0.6, though an absorption also has the attraction that these leave out. The error in a change was 1.2 eV, against 2.1 for predicting none. HSE06's thermodynamic levels in two silicate glasses failed against redox potentials in melts: under 80% of pairs were in order, and changes were worse than predicting none. A melt compensates each charge and these cells don't, and the errors follow the defect's charge, by about 1 eV for each unit.", "warnings": ["Some of these results are doubtful; see the notes after them."], "definitions": "A level is the Fermi level at which two relaxed charges are equal in energy, whatever barrier lies between them. A vertical level keeps the atoms of its first charge, and has no attraction between electron and hole. Each method's edges are its own highest filled and lowest empty levels of the same cell with nothing added. They can be tail states, and they and the film's own traps can lie on the miscoordinated atoms that a fast quench leaves. U is the level at which a charge gains an electron less that at which it loses one. It is given only at sites where every carrier is on or beside the defect, and the spin on the Sb changes in both steps with no bond between anions made or broken, so its mean needn't be the difference of the mean levels. A carrier counts as spread if under about half of it lies in a sphere of 15 atoms' volume. So small a cell can't hold a shallow, hydrogen-like state. A state with no unpaired electron is spin-restricted. Each method has its own state of each charge, which is the lowest that it found, except that one with a spread carrier has to be 0.7 eV lower to count, and one with a carrier trapped elsewhere 0.5 eV. Charges that weren't tried can be lower, as the film itself can trap further carriers. A bond is any contact within 0.45 Å of the covalent radii's sum that no third atom bridges at over 80°. Formation energies have the Fermi level at the method's own valence edge, and exchange atoms with rhombohedral Sb and bcc Nb. They leave out what the glass itself gained, where undoing the defect shows a gain. If the Sb held all the change, its formal valence would be the charge plus 5. An atom's spin or share is that in its Voronoi cell.", "charges_tried": ["+1", "0", "−1", "−2"], "site": "3 of 6", "place_angstrom": [7.87, 1.0, 9.8], "bonds_of_the_Nb_that_was_there_in_r2scan": "O at 1.80, O at 1.87, O at 1.91, O at 1.92, O at 2.10 Å", "the_host_cells_atoms_by_number_of_bonds_in_r2scan": {"Nb": {"5": 15, "6": 15}, "O": {"1": 1, "2": 58, "3": 16}}, "structure_before_relaxing_made_from_the_r2scan_host": {"lattice_angstrom": [[11.75, 0.633, -0.668], [0.645, 11.845, -0.125], [-0.666, -0.126, 11.288]], "positions_angstrom": {"Nb1": [1.03, 0.92, 2.02], "Nb2": [6.25, 6.37, 5.54], "Nb3": [9.47, 6.59, 7.51], "Nb4": [0.09, 5.66, 10.86], "Nb5": [8.67, 11.7, 2.58], "Nb6": [3.38, 1.25, 7.48], "Nb7": [7.67, 9.99, 5.07], "Nb8": [6.0, 10.78, 8.37], "Nb9": [1.45, 8.86, 9.73], "Nb10": [4.15, 7.57, 7.63], "Nb11": [0.58, 3.43, 3.97], "Nb12": [4.41, 10.89, 3.3], "Nb13": [10.33, 3.9, 0.17], "Nb14": [3.02, 8.23, 1.45], "Nb15": [5.35, 5.57, 0.38], "Nb16": [8.55, 8.78, 1.17], "Nb17": [7.04, 7.08, 9.2], "Nb18": [11.42, 10.81, 0.43], "Nb19": [7.35, 1.25, 6.17], "Nb20": [3.65, 2.7, 1.83], "Nb21": [4.13, 3.24, 5.2], "Nb22": [2.99, 4.23, 8.83], "Nb23": [11.64, 7.61, 2.38], "Nb24": [9.48, 4.25, 5.51], "Nb25": [8.15, 5.89, 2.36], "Nb26": [5.71, 0.15, 0.56], "Nb27": [2.42, 10.56, 6.39], "Nb28": [11.21, 9.23, 5.81], "Nb29": [0.96, 0.78, 9.57], "O30": [3.59, 1.39, 5.61], "O31": [8.13, 5.75, 6.13], "O32": [9.82, 11.8, 10.52], "O33": [11.18, 2.21, 0.68], "O34": [1.4, 8.02, 2.43], "O35": [2.39, 2.18, 9.06], "O36": [2.99, 0.69, 2.69], "O37": [10.12, 4.75, 7.2], "O38": [0.55, 10.19, 6.32], "O39": [8.37, 9.8, 3.23], "O40": [4.38, 6.92, 1.26], "O41": [5.96, 10.76, 4.26], "O42": [0.61, 1.54, 3.81], "O43": [8.98, 5.08, 0.81], "O44": [5.41, 10.92, 1.61], "O45": [3.13, 9.54, 0.25], "O46": [1.53, 0.48, 7.44], "O47": [7.92, 1.45, 7.94], "O48": [4.5, 1.59, 0.55], "O49": [10.93, 4.51, 10.37], "O50": [11.27, 4.06, 4.86], "O51": [7.1, 8.36, 5.47], "O52": [9.52, 9.92, 5.86], "O53": [7.16, 11.25, 6.5], "O54": [5.01, 0.95, 8.31], "O55": [6.58, 4.9, 1.52], "O56": [6.75, 6.25, 3.79], "O57": [10.7, 7.01, 9.0], "O58": [3.63, 3.28, 7.21], "O59": [3.09, 8.11, 9.21], "O60": [2.89, 8.8, 6.75], "O61": [5.62, 6.55, 10.44], "O62": [-0.64, 1.27, 9.3], "O63": [8.01, 10.63, 0.9], "O64": [1.81, 2.95, 2.11], "O65": [8.24, 7.96, 7.9], "O66": [11.47, 8.71, 4.04], "O67": [10.56, 7.38, 6.26], "O68": [1.22, 10.91, 1.94], "O69": [9.6, 7.29, 2.31], "O70": [5.97, 2.27, 5.8], "O71": [6.38, 1.14, 10.79], "O72": [8.73, 2.6, 5.62], "O73": [1.8, 1.0, 0.18], "O74": [5.57, 8.88, 8.31], "O75": [5.22, 10.97, 10.11], "O76": [4.25, 11.04, 7.22], "O77": [11.06, 4.28, 2.01], "O78": [1.36, 7.1, 11.11], "O79": [8.55, 2.7, 10.36], "O80": [10.53, 9.32, 1.21], "O81": [6.77, 1.03, 2.1], "O82": [4.68, 2.9, 3.36], "O83": [1.67, 10.66, 9.24], "O84": [4.66, 7.4, 5.75], "O85": [0.39, 8.4, 8.26], "O86": [2.94, 10.87, 4.67], "O87": [5.23, 4.76, 5.5], "O88": [3.89, 9.15, 2.89], "O89": [11.77, 6.78, 0.6], "O90": [7.25, 7.58, 1.66], "O91": [7.82, 8.21, 10.68], "O92": [10.33, 11.96, 1.94], "O93": [0.59, 5.56, 3.88], "O94": [3.26, 5.87, 7.88], "O95": [4.34, 4.32, 10.01], "O96": [5.9, 6.48, 7.7], "O97": [8.22, 5.74, 9.12], "O98": [8.58, 12.06, 4.48], "O99": [3.9, 4.32, 1.0], "O100": [2.45, 3.8, 4.68], "O101": [8.96, 4.92, 3.73], "O102": [1.45, 4.71, 9.76], "O103": [7.69, 11.03, 9.02], "O104": [-0.15, 9.23, 11.01], "Sb105": [7.87, 1.0, 9.8]}}, "gap_in_hse06_ev": 4.45, "gap_in_r2scan_ev": 3.34, "levels": [{"charges": "+1/0", "above_valence_edge_in_hse06_ev": 0.76, "below_conduction_edge_in_hse06_ev": 3.68, "above_valence_edge_in_r2scan_ev": 0.14, "notes_on_hse06": ["Here the spin changes on the atoms beside the Sb, and hardly on the Sb itself."]}, {"charges": "0/−1", "above_valence_edge_in_hse06_ev": 3.92, "below_conduction_edge_in_hse06_ev": 0.53, "above_valence_edge_in_r2scan_ev": 3.03}, {"charges": "−1/−2", "above_valence_edge_in_hse06_ev": 2.63, "below_conduction_edge_in_hse06_ev": 1.82, "above_valence_edge_in_r2scan_ev": 1.87}, {"charges": "0/−2", "above_valence_edge_in_hse06_ev": 3.27, "below_conduction_edge_in_hse06_ev": 1.17, "above_valence_edge_in_r2scan_ev": 2.45}], "vertical_levels": [{"from_charge": "+1", "to_charge": "0", "above_valence_edge_in_hse06_ev": 2.44, "below_conduction_edge_in_hse06_ev": 2.01}, {"from_charge": "−1", "to_charge": "0", "above_valence_edge_in_hse06_ev": 1.87, "below_conduction_edge_in_hse06_ev": 2.58}, {"from_charge": "−1", "to_charge": "−2", "above_valence_edge_in_hse06_ev": 4.1, "below_conduction_edge_in_hse06_ev": 0.34}, {"from_charge": "−2", "to_charge": "−1", "above_valence_edge_in_hse06_ev": 1.21, "below_conduction_edge_in_hse06_ev": 3.23}], "u_by_charge_in_hse06_ev": {"−1": -1.29}, "states_in_hse06": [{"charge": "+1", "unpaired_electrons": 1, "carriers": "on or beside the defect", "lowest_of_the_charges_tried_at_fermi_levels": "below 0.76 eV", "formation_energy_in_r2scan_ev": 5.27, "correction_included_in_hse06_ev": 0.05, "bonds_of_the_added_Sb": "O at 1.87, O at 1.88, O at 1.92, O at 1.95, O at 1.97 Å", "atoms_with_most_spin": [{"atom": "O71", "spin": 0.85, "from_the_added_atom_angstrom": 2.0, "bonds": "Sb at 1.97, Nb at 2.26 Å"}], "other_minima": [{"uncorrected_energy_over_this_in_hse06_ev": -0.36, "unpaired_electrons": 1, "carriers": "some trapped elsewhere in the film"}], "unpaired_electrons_tried_in_either_method": [1], "starts": {"HSE06": 4, "r²SCAN": 9}, "largest_force_ev_per_angstrom": 0.016, "relaxed_positions_of_atoms_that_moved_over_0.15_angstrom": {"O47": [8.12, 1.44, 7.92], "O71": [6.13, 1.39, 10.58], "O81": [6.92, 1.08, 1.79], "O98": [8.43, 12.16, 4.39], "O99": [4.02, 4.24, 1.09]}}, {"charge": "0", "unpaired_electrons": 0, "lowest_of_the_charges_tried_at_fermi_levels": "above 0.76 eV and below 3.27 eV", "formation_energy_in_r2scan_ev": 5.41, "bonds_of_the_added_Sb": "O at 1.86, O at 1.89, O at 1.89, O at 1.94, O at 1.98 Å", "unpaired_electrons_tried_in_either_method": [0], "starts": {"HSE06": 2, "r²SCAN": 9}, "largest_force_ev_per_angstrom": 0.027}, {"charge": "−1", "unpaired_electrons": 1, "carriers": "on or beside the defect", "formation_energy_in_r2scan_ev": 8.43, "correction_included_in_hse06_ev": 0.03, "bonds_of_the_added_Sb": "O at 1.92, O at 1.99, O at 2.01, O at 2.02, O at 2.12 Å", "atoms_with_most_spin": [{"atom": "Sb105", "spin": 0.41}, {"atom": "O47", "spin": 0.13, "from_the_added_atom_angstrom": 2.0, "bonds": "Nb at 1.83, Sb at 1.99 Å"}, {"atom": "O32", "spin": 0.12, "from_the_added_atom_angstrom": 2.0, "bonds": "Nb at 1.79, Sb at 2.02 Å"}], "unpaired_electrons_tried_in_either_method": [1], "starts": {"HSE06": 2, "r²SCAN": 11}, "largest_force_ev_per_angstrom": 0.035, "relaxed_positions_of_atoms_that_moved_over_0.15_angstrom": {"Nb5": [8.81, 11.6, 2.65], "Nb12": [4.52, 10.86, 3.15], "Nb18": [11.5, 10.72, 0.53], "Nb26": [5.99, 0.32, 0.53], "O32": [9.69, 11.69, 10.98], "O44": [5.58, 11.03, 1.64], "O47": [7.6, 1.7, 7.9], "O48": [4.69, 1.63, 0.6], "O70": [5.92, 2.25, 5.64], "O71": [6.54, 1.06, 10.7], "O81": [7.05, 1.05, 2.06], "O92": [10.53, 11.72, 2.29], "Sb105": [8.13, 0.87, 9.63]}}, {"charge": "−2", "unpaired_electrons": 0, "carriers": "on or beside the defect", "lowest_of_the_charges_tried_at_fermi_levels": "above 3.27 eV", "formation_energy_in_r2scan_ev": 10.3, "correction_included_in_hse06_ev": 0.16, "bonds_of_the_added_Sb": "O at 2.00, O at 2.02, O at 2.08, O at 2.20 Å", "unpaired_electrons_tried_in_either_method": [0, 2], "starts": {"HSE06": 2, "r²SCAN": 21}, "largest_force_ev_per_angstrom": 0.025, "relaxed_positions_of_atoms_that_moved_over_0.15_angstrom": {"Nb5": [8.92, 11.56, 2.68], "Nb8": [5.95, 10.77, 8.52], "Nb12": [4.57, 10.88, 3.12], "Nb18": [11.55, 10.7, 0.65], "Nb26": [6.18, 0.34, 0.48], "O32": [9.73, 11.71, 11.28], "O44": [5.7, 11.1, 1.72], "O47": [7.54, 1.74, 7.9], "O48": [4.86, 1.66, 0.62], "O59": [2.94, 8.12, 9.13], "O63": [8.13, 10.55, 0.98], "O68": [1.39, 10.99, 1.92], "O70": [5.94, 2.3, 5.61], "O71": [6.69, 0.91, 10.56], "O73": [1.96, 1.16, 0.18], "O74": [5.42, 8.86, 8.33], "O75": [5.34, 10.93, 10.29], "O80": [10.53, 9.15, 1.23], "O81": [7.31, 1.06, 1.97], "O88": [3.96, 9.15, 2.74], "O92": [10.68, 11.53, 2.53], "O103": [7.65, 10.63, 8.86], "Sb105": [8.42, 0.85, 9.55]}}], "notes_on_the_results": {"warnings": ["A later check found that this learned potential's quench tends to leave Nb₂O₅ too open. We haven't tested how that affects the defects."]}}